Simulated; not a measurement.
{"formula": "YFe4Ga8", "space_group": "I4/mmm", "property": "Bader charges", "method": {"name": "r²SCAN, with Bader's analysis of the density", "program": "our DFT code", "known_error": "In our tests on over 100 crystals, our DFT code's and VASP's mean charges of an element differed by 0.01 e in the median, and by about 0.3 e at most, in perchlorates, where our DFT code's match a calculation with all the electrons."}, "notes": ["Sites are numbered by element in the order of the structure's list, and are given only where an element's atoms differ by 0.05 e or more.", "A Bader charge is not an oxidation state: in a salt it's usually smaller, and in an alloy it also counts how the atoms share the space.", "Our own script averages the atoms' charges, and gives any maximum of the density on a bond between two like atoms of a non-metal or metalloid to those atoms.", "Electrons between the atoms, as in an electride, count as an atom's unless the density has a maximum there.", "The remaining notes are on the crystal's structure and ground state.", "r²SCAN puts the magnetic metals Cr, Fe and Co too low in energy beside many of their compounds, so one that has been made can seem unstable, most of all where that element is among its competing phases.", "r²SCAN can give a metal moments that are too large, or that the real one lacks, and can choose the wrong order."], "caution": "The crystal's structure or ground state is in some doubt; see the notes after the results.", "structure": {"cell": {"a": 8.715, "c": 5.065}, "sites": [["Y", "2a", 0, 0, 0], ["Fe", "8f", 0.25, 0.25, 0.25], ["Ga", "8i", 0.3411, 0, 0], ["Ga", "8j", 0.2733, 0.5, 0]], "relaxed_in": "r²SCAN", "starting_structure": "a calculated one from the Alexandria database"}, "values": {"mean_charges_e": {"Y": 1.63, "Fe": -0.12, "Ga": -0.15}, "charges_of_unlike_sites_e": {"Ga1": -0.12, "Ga2": -0.18}, "mean_basin_volumes_Å3": {"Y": 15.2, "Fe": 13.1, "Ga": 15.6}}, "ground_state": {"method": "r²SCAN", "program": "our DFT code", "energy_above_hull_meV_per_atom": 21, "magnetic_order": "antiferromagnetic", "kind_of_order_is_decided_in_this_method": false}, "notes_on_the_results": {"notes": ["The remaining notes are on the crystal's structure and ground state.", "The magnetic order is undecided, since the lowest states are too close to rank with confidence.", "In its magnetic order, a distortion strains the crystal by up to 0.6% and shifts atoms by up to 0.04 Å, which is averaged out in the structure that is given."]}, "run_times": {"this_property": ["Our DFT code, r²SCAN single point with Bader charges (26 atoms, 250 k-points, spin-polarised): 69 s on 16 vCPUs (AMD EPYC)."]}}